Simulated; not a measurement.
{"formula": "Ag2CrO4", "space_group": "Pnma", "property": "band gap under pressure", "method": {"name": "r²SCAN, from cells of slightly less and more volume with the shape and atoms relaxed, at 0 K", "program": "dft", "known_error": "In our tests of r²SCAN on nine mostly stiff crystals without moments, the gap's dE/d ln V was on average 1.0 eV from the measured one and its dE/dP 7 meV per GPa, though a soft crystal's error per GPa can be many times that."}, "notes": ["The remaining notes are on the crystal's structure and ground state.", "The gap in r²SCAN is typically 20 to 30% too narrow, by our tests."], "structure": {"cell": {"a": 10.028, "b": 6.942, "c": 5.51}, "sites": [["Ag", "4a", 0, 0, 0], ["Ag", "4c", 0.1355, 0.25, 0.5086], ["Cr", "4c", 0.3176, 0.25, 0.0223], ["O", "4c", 0.1534, 0.25, 0.0782], ["O", "4c", 0.3496, 0.25, 0.729], ["O", "8d", 0.1152, 0.5566, 0.6482]], "relaxed_in": "r²SCAN", "starting_structure": "a measured one from the Crystallography Open Database"}, "values": {"gap_slope_with_pressure_meV_per_GPa": -38.5, "gap_slope_with_log_volume_eV": 2.5, "least_direct_gap_slope_with_log_volume_eV": 1.58, "hydrostatic_bulk_modulus_GPa": 64.9}, "measured": ["The measured bulk modulus is 52 ± 2 GPa, at room temperature, by x-ray diffraction under pressure, on a powder (Santamaría-Pérez et al., Journal of Physical Chemistry C, 2013).", "A bulk modulus that is fitted to volumes under pressure depends on how fast the fit lets it rise with pressure, and can be off by several per cent. At room temperature it also tends to lie below its value at 0 K."], "ground_state": {"method": "r²SCAN", "program": "dft", "energy_above_hull_meV_per_atom": 0, "band_gap_eV": 1.49, "magnetic_order": "none"}, "notes_on_the_results": {"notes": ["With 2% less and more volume (steps of 0.02 in ln V), and the shape and atoms relaxed, the pressure changes by +1.38 and −1.21 GPa, which is a bulk modulus of 64.9 GPa. Each 1% of volume changes a by 0.34%, b by 0.17% and c by 0.49%.", "The r²SCAN gap changes by −53 meV when squeezed and by +47 meV when stretched, so dE/d ln V is 2.50 eV and dE/dP is −38.5 meV per GPa.", "The least direct gap changes by −31 meV when squeezed and by +33 meV when stretched, so its dE/d ln V is 1.58 eV and its dE/dP is −24.3 meV per GPa."]}, "run_times": {"this_property": ["r²SCAN relaxation in a fixed cell, 8 runs (28 atoms, 108 k-points): from 14 s (2 steps) to 34 s (5 steps) on 16 vCPUs (AMD EPYC), summing to 3.3 min.", "r²SCAN single point with band energies, 3 runs (28 atoms, bands at 30 k-points): from 9 s (36 k-points) to 13 s (24 k-points) on 16 vCPUs (AMD EPYC), summing to 34 s.", "Together these used 62 vCPU-minutes."]}}